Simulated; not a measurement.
{"formula": "HgSe", "space_group": "F-43m", "property": "the elastic constants, and the bulk, shear and Young's moduli", "method": {"name": "small strains, starting from the crystal as relaxed in r²SCAN", "program": "VASP 6.6.1", "run_in": "r²SCAN", "as_run": ["VASP strained the relaxed crystal, in r²SCAN."], "in_general": "The cell is strained slightly along each independent direction, its atoms are relaxed, and the elastic constants are read from the stresses, in the ground state's own method and magnetic order. The moduli are Hill's means for a dense polycrystal at 0 K. They say how a perfect crystal gives at first, and nothing of when it yields or breaks. Our DFT code, VASP or ABINIT gives the forces and stresses, and our own scripts fit the constants to them. Outside our DFT code they also relax the atoms, and they correct VASP's stress for its cutoff."}, "notes": ["VASP strained the relaxed crystal, in r²SCAN."], "values": {"bulk_modulus_in_GPa": 50, "shear_modulus_in_GPa": 14, "Young's_modulus_in_GPa": 38}, "structure": {"cell": {"a": 6.18}, "sites": [["Hg", "4a", 0, 0, 0], ["Se", "4c", 0.25, 0.25, 0.25]], "relaxed_in": "r²SCAN", "starting_structure": "a measured one from the Crystallography Open Database"}, "notes_on_the_results": {"notes": ["Elastic constants in GPa (atoms relaxed under strains of about 2%): C₁₁ = 59.7, C₁₂ = 45.5, C₄₄ = 21.3.", "A polycrystal, by Hill's mean: bulk modulus 50.2 GPa, shear modulus 13.7 GPa, Young's modulus 37.7 GPa, Poisson's ratio 0.37."]}, "run_times": {"this_calculation": ["The learned potential PET-OMat, finite-difference Hessian to precondition DFT's relaxation, 2 runs (2 atoms): 9 s each on 4 vCPUs (AMD EPYC).", "VASP, r²SCAN relaxation in a fixed cell for the elastic constants, 2 runs (2 atoms, 19×19×19 k-mesh, 3 steps): 11 to 14 min each on 16 vCPUs (Intel Xeon).", "Together these used 6.7 vCPU-hours."]}}